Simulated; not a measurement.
{"formula": "AgBr7", "space_group": "P-1", "property": "band gap", "method": {"name": "HSE06, without phonons or spin–orbit coupling, but for the values that name the coupling", "program": "dft", "known_error": "In our tests on 80 compounds of Cu or Ag, HSE06 missed the measured gap by 0.35 eV on average, and was usually too narrow."}, "notes": ["HSE06's band edges were sought on its k-mesh, at points where the ground state's bands lie at or near their edges, and where its own levels pointed to a narrower gap. So a place that symmetry doesn't fix is usually taken from those bands, and is only rough.", "Coordinates of k are in the reciprocal axes of the conventional cell."], "caution": "The crystal's structure or ground state is in some doubt; see the notes after the results.", "structure": {"cell": {"a": 8.007, "b": 8.263, "c": 8.73, "alpha": 72.58, "beta": 80.66, "gamma": 63.21}, "sites": [["Ag", "2i", 0.2328, -0.0227, 0.2547], ["Br", "2i", 0.0071, 0.2788, 0.849], ["Br", "2i", 0.0314, 0.7306, 0.4434], ["Br", "2i", 0.0797, 0.7382, 0.714], ["Br", "2i", 0.2979, 0.7478, 0.0436], ["Br", "2i", 0.3878, 0.2338, 0.061], ["Br", "2i", 0.4216, 0.2542, 0.3576], ["Br", "2i", 0.5582, 0.7192, 0.3769]], "relaxed_in": "r²SCAN+rVV10", "starting_structure": "a calculated one from the Open Quantum Materials Database"}, "values": {"band_gap_eV": 2.07, "gap_type": "indirect", "valence_top_at": "near k = (0.5, 0.17, 0)", "conduction_bottom_at": "near k = (0.27, 0.06, 0.47)", "least_direct_gap_eV": 2.26, "least_direct_gap_at": "near k = (−0.26, 0.06, 0.5)", "band_gap_with_spin_orbit_eV": 2.05}, "ground_state": {"method": "r²SCAN+rVV10", "program": "dft", "energy_above_hull_meV_per_atom": 33, "band_gap_eV": 1.26, "magnetic_order": "none"}, "notes_on_the_results": {"notes": ["The gap with spin–orbit coupling is HSE06's, less the 0.02 eV that the coupling takes from the gap in r²SCAN on this structure.", "The remaining notes are on the crystal's structure and ground state.", "The crystal's relaxation moved far from the starting structure."]}, "run_times": {"this_property": ["HSE06 single point with band energies (16 atoms, 36 k-points, bands at 11 k-points): 37 s on 32 vCPUs (Intel Xeon).", "r²SCAN single point (16 atoms, 3×3×3 k-mesh): 16 s on 4 vCPUs (Intel Xeon).", "r²SCAN single point (16 atoms, 100 k-points): 19 s on 16 vCPUs (Intel Xeon).", "r²SCAN single point with band energies, 4 runs (16 atoms, 3×3×3 k-mesh): from 3 s (bands at 15 k-points) to 19 s (bands at 45 k-points) on 16 vCPUs, summing to 54 s.", "r²SCAN+SOC single point with band energies (16 atoms, 3×3×3 k-mesh, with a search for the band edges over many further k-points): 30 s on 16 vCPUs (Intel Xeon).", "Together these used 48 vCPU-minutes.", "Of these, the runs added for a study of the band edges with spin–orbit coupling (methods run: r²SCAN, r²SCAN+SOC) used 29 vCPU-minutes.", "A calculation may also rest on runs that weren't added for it."]}}